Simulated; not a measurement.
{"formula": "HfTa2Co9", "space_group": "R-3m", "property": "plasma frequency and Fermi velocity", "method": {"name": "r²SCAN", "program": "The DFT code and BoltzTraP2 26.3.1", "known_error": "In our tests on 28 metals, its plasma frequencies missed the measured ones by 13% in the median and were mostly too high, most of all in the magnets Fe and FeSn, at 1.7 and 2.6 times the measured."}, "notes": ["BoltzTraP2 interpolated the bands from 1030 irreducible k-points. The sums over the Fermi surface are at 300 K, without spin–orbit coupling. The plasma frequency is Drude's, unscreened. All electrons are taken to have one mean free path λ, which isn't calculated. Correlations that make electrons heavier are left out.", "These are the figures of the magnetic order that is given, and can change much with that order.", "The remaining notes are on the crystal's structure and ground state.", "r²SCAN puts the magnetic metals Cr, Fe and Co too low in energy beside many of their compounds, so one that has been made can seem unstable, most of all where that element is among its competing phases.", "r²SCAN can give a metal moments that are too large, or that the real one lacks, and can choose the wrong order."], "structure": {"cell": {"a": 4.742, "c": 23.462}, "sites": [["Hf", "3a", 0, 0, 0], ["Ta", "6c", 0, 0, 0.1428], ["Co", "3b", 0, 0, 0.5], ["Co", "6c", 0, 0, 0.333], ["Co", "18h", 0.1659, 0.8341, 0.249]], "relaxed_in": "r²SCAN", "starting_structure": "a calculated one from the Alexandria database"}, "values": {"plasma_frequency_eV": 2.73, "rms_fermi_velocity_1e5_m_per_s": 1.82, "resistivity_times_mean_free_path_1e-16_ohm_m2": 14.0, "lowest_plasma_frequency_eV": 2.54, "highest_plasma_frequency_eV": 2.83, "resistivity_times_mean_free_path_along_best_axis_1e-16_ohm_m2": 13.1, "resistivity_times_mean_free_path_along_worst_axis_1e-16_ohm_m2": 16.1, "spin_polarisation_of_current_percent": 27}, "ground_state": {"method": "r²SCAN", "program": "dft", "energy_above_hull_meV_per_atom": 63, "magnetic_order": "ferromagnetic"}, "notes_on_the_results": {"notes": ["The plasma frequency is 2.83 eV in the ab plane and 2.54 along c, with a root mean square of 2.73.", "The resistivity times λ is 13.1 × 10⁻¹⁶ Ω m² in the ab plane and 16.1 along c, with a harmonic mean of 14.0.", "The mean plasma frequency is 2.18 eV for the majority spin and 1.65 eV for the minority spin, which add in squares. In these sums the two spins have 0.36 and 0.74 states per eV and atom, with root-mean-square velocities of 2.55 and 1.34 × 10⁵ m/s. With one relaxation time, the current's spin polarisation is 27%, in favour of the majority spin."]}, "run_times": {"this_property": ["r²SCAN single point with band energies, 10 runs (12 atoms, 784 k-points, spin-polarised): from 35 s (bands at 58 k-points) to 2.8 min (bands at 198 k-points) on 16 vCPUs (Intel Xeon), summing to 15 min.", "BoltzTraP2, band interpolation and Boltzmann transport, 4 runs (12 atoms): from 7 s (24 bands, 58 irreducible k-points) to 15 s (25 bands, 1,030 irreducible k-points) on 4 vCPUs (Intel Xeon), summing to 40 s.", "Together these used 4.1 vCPU-hours."]}}